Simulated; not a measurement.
{"formula": "AgAlSeS", "space_group": "I2_12_12_1", "property": "Seebeck coefficient against doping and temperature", "of": {"carriers": "holes"}, "method": {"name": "Boltzmann equation at a constant relaxation time, on HSE06's bands with spin–orbit coupling, as our own script fitted them to its levels and r²SCAN's", "program": "The DFT code and BoltzTraP2 26.3.1", "known_error": "In our only tests with gaps over 1 eV in r²SCAN, on three oxides and TiCoSb, whose gaps reach 2.2 eV, it fell short of all 14 measured coefficients, typically by a third."}, "notes": ["BoltzTraP2 interpolated the bands from 200 k-points that symmetry leaves distinct, and misses further points near the edges by about 2 meV.", "Each mass is that of one parabolic band with as many holes and the same conductivity or Seebeck coefficient.", "The values without an axis are for grains of all orientations side by side.", "While one sign of carrier conducts, the coefficient depends on how the relaxation time changes with energy, and not on its length. The second set of values has scattering in proportion to the density of states, which in doped crystals missed measurements by more, nearly always falling short, and sometimes had the wrong sign.", "Doping only moves the Fermi level in the static crystal's bands, which is crude at 10²¹ per cm³. Phonon drag and polarons are left out, and whether the crystal can be so doped or so heated isn't calculated.", "The remaining notes are on the crystal's structure and ground state.", "r²SCAN puts Cu's and Ag's filled d levels too high, so such a compound's gap is typically 0.6 to 1.1 eV too narrow, and can close."], "caution": "Some of these results are doubtful; see the notes after them.", "structure": {"cell": {"a": 5.763, "b": 5.96, "c": 10.63}, "sites": [["Ag", "4c", 0, 0.25, 0.1068], ["Al", "4c", 0, 0.25, 0.6213], ["Se", "4a", 0.2801, 0, 0.25], ["S", "4b", 0.25, 0.5515, 0]], "relaxed_in": "r²SCAN", "starting_structure": "a calculated one from the Open Quantum Materials Database"}, "values": {"net_doping_per_cm3": [1e+18, 1e+19, 1e+20, 1e+21], "seebeck_coefficient_microvolt_per_K": {"300 K": [623, 428, 255, 132], "600 K": [763, 564, 369, 184], "900 K": [808, 610, 412, 218]}, "seebeck_coefficient_with_scattering_by_density_of_states_microvolt_per_K": {"300 K": [477, 282, 112, 16], "600 K": [635, 437, 245, 90], "900 K": [722, 524, 328, 153]}, "seebeck_coefficient_by_axis_microvolt_per_K": {"a": {"300 K": [641, 446, 273, 146], "600 K": [779, 581, 385, 198], "900 K": [822, 624, 426, 230]}, "b": {"300 K": [620, 424, 249, 119], "600 K": [749, 551, 355, 170], "900 K": [794, 596, 398, 202]}, "c": {"300 K": [604, 409, 239, 127], "600 K": [755, 557, 362, 181], "900 K": [804, 606, 408, 215]}}, "conductivity_over_relaxation_time_1e18_per_ohm_m_s": {"300 K": [0.02, 0.2, 1.9, 15], "600 K": [0.013, 0.13, 1.2, 11], "900 K": [0.0093, 0.093, 0.92, 8.4]}, "conductivity_over_relaxation_time_by_axis_1e18_per_ohm_m_s": {"a": {"300 K": [0.021, 0.21, 2.0, 17], "600 K": [0.015, 0.15, 1.5, 13], "900 K": [0.012, 0.12, 1.2, 11]}, "b": {"300 K": [0.023, 0.23, 2.2, 16], "600 K": [0.013, 0.13, 1.3, 11], "900 K": [0.0092, 0.092, 0.91, 8.1]}, "c": {"300 K": [0.017, 0.17, 1.5, 11], "600 K": [0.0095, 0.095, 0.93, 7.8], "900 K": [0.0068, 0.068, 0.67, 6.1]}}, "fermi_level_below_the_valence_band_top_eV": {"300 K": [-0.1, -0.04, 0.02, 0.11], "600 K": [-0.31, -0.19, -0.07, 0.06], "900 K": [-0.54, -0.36, -0.18, 0.01]}, "conductivity_mass_in_electron_masses": {"300 K": [1.4, 1.4, 1.5, 1.9], "600 K": [2.2, 2.2, 2.3, 2.6], "900 K": [3.0, 3.0, 3.1, 3.4]}, "seebeck_mass_in_electron_masses": {"300 K": [2.7, 2.8, 3.3, 5.1], "600 K": [4.0, 4.0, 4.1, 4.2], "900 K": [3.8, 3.8, 3.8, 3.7]}, "highest_power_factor_over_relaxation_time_1e10_W_per_m_K2_s": {"300 K": 26, "600 K": 36, "900 K": 40}, "doping_at_that_power_factor_per_cm3": {"300 K": 1e+21, "600 K": 1e+21, "900 K": 1e+21}, "seebeck_coefficient_at_that_power_factor_microvolt_per_K": {"300 K": 132, "600 K": 184, "900 K": 218}, "gap_of_these_bands_eV": 2.65}, "ground_state": {"method": "r²SCAN", "program": "dft", "energy_above_hull_meV_per_atom": 4, "magnetic_order": "none"}, "notes_on_the_results": {"notes": ["The bands are r²SCAN's, corrected by a fit to HSE06's own levels at 44 k-points. Near the edges the fit misses a point that is left out of it by about 4 meV, on average.", "The bands have a gap of 2.65 eV, against a gap of 2.07 eV in r²SCAN with spin–orbit coupling.", "Within 0.3 eV of their top, the valence bands have maxima at a point near k = (0, 0.64, 0) (2 valleys, in one spin–orbit branch), at a point near k = (0, 0.64, 0) (2 valleys, in one spin–orbit branch, 0.03 eV lower), at Γ (one valley, 0.06 eV lower), at a point near k = (0.53, 0, 0) (2 valleys, 0.11 eV lower) and further off at other points. Here k is in the reciprocal axes of the conventional cell. Valleys with a barrier of under 15 meV between them count as one. Where the coupling parts the spins, a valley that is named for a point may lie beside it.", "The highest power factor is sought among the dopings of 10¹⁷ to 10²¹ per cm³ that give the coefficient the carriers' own sign, and leave the Fermi level within 0.5 eV of the gap. At 300, 600 and 900 K it is still rising at one of those limits."]}, "run_times": {"this_property": ["r²SCAN+SOC single point with band energies, 4 runs (8 atoms, 72 k-points): from 10 s (bands at 21 k-points) to 33 s (bands at 144 k-points) on 16 vCPUs (AMD EPYC), summing to 68 s.", "r²SCAN+SOC single point with band energies (8 atoms, 72 k-points, bands at 8 k-points): 23 s on 4 vCPUs (AMD EPYC).", "Gaussian-process model of a hybrid's correction to the bands, 3 runs: 1 to 2 s each on 4 vCPUs (Intel Xeon), summing to 5 s.", "HSE06+SOC single point with band energies, 2 runs (8 atoms, 3×3×3 k-mesh, light settings): 98 s (bands at 16 k-points) and 2.1 min (bands at 20 k-points) on 16 vCPUs (AMD EPYC).", "BoltzTraP2, band interpolation and Boltzmann transport (8 atoms, 12 bands, 200 irreducible k-points): 7 s on 4 vCPUs (Intel Xeon).", "BoltzTraP2, band interpolation and search for valleys (8 atoms, 12 bands, 200 irreducible k-points): 3 s on 4 vCPUs (Intel Xeon).", "Together these used 81 vCPU-minutes."]}}